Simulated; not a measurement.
{"formula": "Nb3Sn", "space_group": "Pm-3n", "property": "the formation energy and the cohesive energy", "method": {"name": "the RPA on formation and cohesion, starting from the crystal as relaxed in r²SCAN", "program": "VASP 6.6.1", "as_run": ["VASP calculated the energy by the RPA, with exact exchange, on r²SCAN's orbitals, for the structure that r²SCAN relaxed, and moved no atom."], "by_quantity": ["formation energy: RPA; from white Sn", "cohesive energy: RPA"], "in_general": "Exact exchange plus correlation in the random-phase approximation (RPA), on r²SCAN's orbitals, for the relaxed crystal, its elements and most free atoms, without vibrations. It takes metals and magnets. In our tests it missed 41 measured formation enthalpies by 0.05 eV per atom on average, and r²SCAN by 0.07. Twelve light insulators' cohesive energies were 0.1 to 0.4 eV per atom below the measurements in Goldzak et al. (2022). VASP gives the exchange and correlation energies. In a second check, our DFT code repeats them for the crystal and most elements, but no free atom. Our own scripts combine and extrapolate runs with several cutoffs, k-meshes, boxes and frozen cores.", "caveats": ["The error is judged from the changes with the k-mesh and from tests against a second program. The cohesive energy's error also has an allowance for the free atoms, which is largest, and partly a guess, for an open d shell. Both errors leave out the RPA's own error.", "The RPA's orbitals, r²SCAN's and not PBEsol's, were chosen here partly because they matched measured energies and volumes slightly better, in tests that may have included this crystal."]}, "notes": ["VASP calculated the energy by the RPA, with exact exchange, on r²SCAN's orbitals, for the structure that r²SCAN relaxed, and moved no atom.", "The error is judged from the changes with the k-mesh and from tests against a second program. The cohesive energy's error also has an allowance for the free atoms, which is largest, and partly a guess, for an open d shell. Both errors leave out the RPA's own error. Between two forms of one formula the elements cancel, which usually leaves an error of 0.01 to 0.025 eV per atom. The calculations went as far as 64 k-points for Nb₃Sn."], "values": {"formation_energy_by_the_RPA_in_eV_per_atom": "-0.27 (from white Sn)", "cohesive_energy_by_the_RPA_in_eV_per_atom": 6.31}, "structure": {"cell": {"a": 5.304}, "sites": [["Nb", "6c", 0.25, 0, 0.5], ["Sn", "2a", 0, 0, 0]], "relaxed_in": "r²SCAN", "starting_structure": "a measured one from the Crystallography Open Database"}, "notes_on_the_results": {"notes": ["Formation energy by the RPA: −0.27 ± 0.03 eV per atom, from bcc Nb (space group Im-3m) and white Sn (space group I4_1/amd), whose energies were found beforehand. Solid Nb and Sn are as r²SCAN+rVV10 relaxed them.", "r²SCAN itself gives a formation energy of −0.226 eV per atom, from grey Sn (space group Fd-3m).", "Cohesive energy by the RPA: 6.31 ± 0.20 eV per atom, from free atoms, without zero-point motion. For comparison, it gives 7.0 ± 0.3 for bcc Nb and 3.28 for white Sn, in eV per atom.", "r²SCAN itself gives a cohesive energy of 5.87 eV per atom. All of these leave out spin–orbit coupling, which lowers a free atom of Sn, whose shell is open. That alone would make a measured cohesive energy lower, by up to about 0.14 eV per atom.", "Nb₃Sn was run without spin, as is any gapless alloy with at most 0.5 μB on an atom and a net 0.15 per atom, and the error has no allowance for its moments."], "on_the_method": {"uncertainty_of_the_calculation": {"formation energy": "0.03 eV per atom", "cohesive energy": "0.2 eV per atom"}}}, "run_times": {"this_calculation": ["Choice of k-meshes: 1 s on 4 vCPUs (Intel Xeon).", "VASP, r²SCAN ground state (8 atoms, 12×12×12 k-mesh): 3.2 min on 16 vCPUs (AMD EPYC).", "VASP, RPA@r²SCAN total energy with its ground state (8 atoms, 2×2×2 k-mesh, 460 eV cutoff, all bands, 307 eV response cutoff): 38 min on 32 vCPUs (Intel Xeon).", "VASP, EXX@r²SCAN energy with its ground state, 2 runs (8 atoms, 2×2×2 k-mesh): 34 to 38 s each on 16 vCPUs (Intel Xeon).", "VASP, RPA@r²SCAN total energy at reduced cutoffs with its ground state (8 atoms, 2×2×2 k-mesh, 380 eV cutoff, bands to 199 eV, 135 eV response cutoff): 4.2 min on 16 vCPUs (Intel Xeon).", "VASP, RPA@r²SCAN total energy at reduced cutoffs with its ground state, 2 runs (8 atoms, 380 eV cutoff, bands to 199 eV, 135 eV response cutoff): 7.0 min (3×3×3 k-mesh) and 34 min (4×4×4 k-mesh) on 32 vCPUs (AMD EPYC).", "Together these used 44 vCPU-hours."]}}